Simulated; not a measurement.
{"formula": "LaPt2InSi", "space_group": "P4/nmm", "property": "electric field gradients and quadrupole couplings", "method": {"name": "r²SCAN", "program": "dft", "known_error": "These runs use's own PAW data, which differ from the ground state's."}, "notes": ["The gradients are for atoms at rest. Vzz is the tensor's principal value of largest size. A coupling is the size of eQVzz/h, for the isotope's tabulated quadrupole moment Q (Stone, IAEA, INDC(NDS)-0833, 2021). A site's number counts its element's sites in the structure's order.", "Spin–orbit coupling is left out, which can move the gradients at and beside Pt and In. In our tests it moved some heavy elements' by next to nothing, and Bi's in Bi₂Se₃ by over half."], "caution": "Some of these results are doubtful; see the notes after them.", "values": {"sites": {"La": {"Vzz_1e21_V_per_m2": 8.77, "asymmetry": 0.0, "isotope": "139La", "quadrupole_coupling_size_MHz": 43.7, "highest_NQR_line_MHz": 9.36}, "Pt1": {"Vzz_1e21_V_per_m2": 3.39, "asymmetry": 0.0, "Vzz_axis": "along c"}, "Pt2": {"Vzz_1e21_V_per_m2": -9.43, "asymmetry": 0.0, "Vzz_axis": "along c (towards a neighbouring Si)"}, "In": {"Vzz_1e21_V_per_m2": -5.26, "asymmetry": 0.0, "isotope": "115In", "quadrupole_coupling_size_MHz": 98.2, "highest_NQR_line_MHz": 16.4}, "Si": {"Vzz_1e21_V_per_m2": -1.47, "asymmetry": 0.0}}}, "structure": {"origin_choice": 2, "cell": {"a": 4.339, "c": 10.764}, "sites": [["La", "2c", 0.25, 0.25, 0.2361], ["Pt", "2a", 0.75, 0.25, 0], ["Pt", "2c", 0.25, 0.25, 0.6671], ["In", "2b", 0.75, 0.25, 0.5], ["Si", "2c", 0.25, 0.25, 0.886]], "relaxed_in": "r²SCAN", "starting_structure": "a calculated one from the Open Quantum Materials Database"}, "ground_state": {"method": "r²SCAN", "program": "dft", "energy_above_hull_meV_per_atom": 0, "magnetic_order": "none"}, "notes_on_the_results": {"notes": ["At Pt1, a coarser mesh of k-points changes the gradient by 7%.", "By Löwdin's projections in the DFT code, Pt1's d orbitals hold 8.99 electrons, and dxy + dx²−y² − (dxz + dyz)/2 − dz² is −0.02, with z along the axis of Vzz; Pt2's d orbitals hold 9.03 electrons, and dxy + dx²−y² − (dxz + dyz)/2 − dz² is +0.07, with z along the axis of Vzz. These counts move charge from anions to cations, so they compare only between sites with like neighbours, and to about 0.03 electron. A positive imbalance makes Vzz more positive, but uneven p orbitals, which aren't counted, often outweigh it.", "The gradient at Pt1 and Pt2 is what is left of large parts that cancel.", "At La, In and Si, a coarser mesh of k-points may change the gradient by up to a quarter, or by 0.04 × 10²¹ V/m² where it is small.", "We haven't compared a gradient at Pt1 and Pt2 with measurement, so the known error doesn't cover it."]}, "run_times": {"this_property": ["r²SCAN single point with electric field gradients (10 atoms, 1,960 k-points): 86 s on 4 vCPUs (Intel Xeon).", "r²SCAN single point with electric field gradients on a coarser k-mesh as a check (10 atoms, 968 k-points): 27 s on 4 vCPUs (Intel Xeon).", "r²SCAN single point (10 atoms, 432 k-points): 27 s on 4 vCPUs (AMD EPYC).", "Together these used 9.3 vCPU-minutes."]}}